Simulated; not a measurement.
{"formula": "SrMgCuZn2", "space_group": "Imm2", "property": "orbital make-up of the electronic states", "method": {"name": "r²SCAN, with Löwdin's projections of the states", "program": "our DFT code", "known_error": "In our tests on 61 crystals, our DFT code and VASP agreed within 0.05 eV on a centre and 1 point on a share nine times in ten, but another choice of orbitals often changes a share by 10 to 60% of itself, and typically moves a centre by 0.1 eV, or by 0.3 for an early metal's d and 0.7 for a metal's p."}, "notes": ["Our DFT code projects the states on free atoms' orbitals, made orthogonal by Löwdin's method, and our own script averages over energy, so counts and shares are approximate.", "A shell's centre is the mean energy of the middle 80% of its filled states, over all its element's atoms, and its marks are the means around their 10% and 90% points. Its count includes its share of the bonds, so a formally empty shell has one too.", "In our tests against measurement (in arXiv:1505.05245 and arXiv:2007.11150), r²SCAN put the d states of Zn and Cd 1.6 to 3.2 eV too high.", "Energies are from the Fermi level, and states are counted down to −12 eV, or −17 for Zn 3d. A shell may have gaps between its marks, so its centre is a mean and needn't be a level. Weight in a distant band can pull a mark far out, and the centre too.", "Densities of states are of both spins, and are converged to about 5%, except beside narrow peaks and in dips. Those at the Fermi level are averaged over about 0.1 eV, so beside a steep edge they take in its tail.", "The empty d shell of Sr is projected on for the shares, and not for the counts.", "The d shell of Sr is wide enough to take in part of the neighbours' states, so its weight at the Fermi level can be too high."], "caution": "Some of these results are doubtful; see the notes after them.", "values": {"filled_shells": {"Cu 3d": {"electrons_per_atom": 9.9, "centre_eV": -3.03, "lower_mark_eV": -3.4, "upper_mark_eV": -2.7}, "Zn 3d": {"electrons_per_atom": 10.0, "centre_eV": -7.34, "lower_mark_eV": -7.6, "upper_mark_eV": -7.1}}, "states_at_the_fermi_level_per_eV_per_atom": 0.54, "mean_states_per_eV_per_atom_in_ranges_from_the_fermi_level": {"−1.5 to 0 eV": 0.42, "−0.3 to 0 eV": 0.55, "0 to 0.3 eV": 0.52, "0 to 1.5 eV": 0.47}, "shares_at_the_fermi_level_percent": {"Sr 4d": 36, "Cu 3d": 3, "the rest": 61}, "states_at_the_fermi_level_per_eV_per_atom_of_its_element": {"Sr 4d": 0.98, "Cu 3d": 0.073, "Zn 3d": 0.006}}, "structure": {"cell": {"a": 4.208, "b": 4.282, "c": 11.62}, "sites": [["Sr", "2a", 0, 0, 0], ["Mg", "2b", 0, 0.5, 0.2441], ["Cu", "2a", 0, 0, 0.6076], ["Zn", "2a", 0, 0, 0.3906], ["Zn", "2b", 0, 0.5, 0.7398]], "relaxed_in": "r²SCAN", "starting_structure": "a calculated one from the Alexandria database"}, "ground_state": {"method": "r²SCAN", "program": "our DFT code", "energy_above_hull_meV_per_atom": 69, "magnetic_order": "none"}, "notes_on_the_results": {"notes": ["Within 1.5 eV of the Fermi level the density of states, per eV and atom and averaged over about 0.1 eV, is highest (0.56) at −0.10 eV. It stays above half of that from −1.53 to +1.48 eV, which reaches beyond those 1.5 eV. Within 1.5 eV of the Fermi level it is lowest (0.28) at the upper end of that range.", "The rest of the states lies in shells that aren't named, such as most elements' outer s, or in no orbital, as between the atoms. At the Fermi level it is so large that the named shells are a poor description. Most metals' empty p shells aren't projected on, so their neighbours' counts and shares take in part of that weight."]}, "run_times": {"this_property": ["Our DFT code, r²SCAN single point with density of states, 2 runs (5 atoms, 9×9×9 k-mesh, 17×17×17 k-mesh for the density of states): 34 to 37 s each on 16 vCPUs (AMD EPYC).", "Of these, the runs added for the analysis of the shells (methods run: r²SCAN) used 9.1 vCPU-minutes.", "Of these, the runs added for the analysis of the Fermi level (methods run: r²SCAN) used 9.9 vCPU-minutes.", "A calculation may also rest on runs that weren't added for it."]}}